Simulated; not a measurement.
{"material": "amorphous In₉₂Hf₈ oxide", "family": "amorphous oxide semiconductors", "design": {"base": "In", "second": "Hf", "second_percent": 8, "third": null, "third_percent": 0, "fourth": null, "fourth_percent": 0}, "nominal_atomic_percent": {"Hf": 3.15, "In": 36.22, "O": 60.63}, "method": "One cell of this glass, which learned potentials quenched from the melt and DFT then relaxed. One cell's values scatter about the glass's. Springs kept the hot anions from pairing. So fast a quench leaves more disorder than a real glass has, and the composition may really crystallise or unmix. VASP then calculated the cells in r²SCAN+rVV10 at one k-point, without spin. A cell counts as relaxed if no force is over 0.15 eV/Å. A learned potential proposes how the ions follow a strain or a field, and directions in which it slides are pinned. That can leave one cell's modulus a fifth too high. The moduli are Voigt's averages, an upper bound. Neighbours are counted within 1.32 times the cation's usual distance to its three nearest anions, and their means are over the cations. The mean bond length averages each kind of bond's median. The formation energy is from the elements' crystals and molecules, whose runs had their own cutoff and k-meshes, with no correction. The electrons' responses are plain r²SCAN's. ε∞ is from our DFT code, by perturbation theory on a 3×3×3 mesh, with the cells as VASP had relaxed them. The ions' part of κ is VASP's, with Born charges from a finite field at one k-point. The spectrum is VASP's, of independent electrons on a 3×3×3 mesh, with the empty bands raised by HSE06's shift. Tauc's line is fitted where α is 30,000 to 200,000 per cm, and no gap is given where it ends well below the cells' lowest transitions. The index is at 633 nm, from our DFT code's ε∞, with that spectrum's dispersion.", "check_against_measurements": {"summary": "Against measurements on dense films and bulk glasses of oxides and oxynitrides, this method's mean error, and its root-mean-square error in a change, were: density 1% low and 5% (45 cases); Young's modulus 18% low and 21% (29 cases); index 1% high and 3% (34 cases); dielectric constant κ 3% low and 37% (76 cases); Tauc gap 13% low and 23% (31 cases, and 1 with no value). Over amorphous materials of all sorts, they were 1% high and 2% for 50 bond lengths, and 1% high and 13% for 53 coordination numbers. No formation energy or thermal conductivity was compared. Those cases had ε∞ from VASP's finite field at one k-point, so the index and κ with our DFT code's ε∞ haven't been compared with measurements.", "properties": {"density": {"bar": "met", "least_change_taken_as_resolved": "12%"}, "Young's modulus": {"bar": "missed, with an error in a change of 21% (23% among films), against a bar of 11% and 64% for predicting no change", "least_change_taken_as_resolved": "26%"}, "refractive index": {"bar": "missed, with an error in a change of 4.1% among films, against a bar of 3.5% and 19% for predicting no change", "least_change_taken_as_resolved": "7%"}, "dielectric constant κ": {"bar": "missed, with an error in a change of 37% (45% among films), against a bar of 15% and 90% for predicting no change", "least_change_taken_as_resolved": "57%"}, "mean bond length": {"bar": "missed, with an error in a change of 2.7% among films, against a bar of 2% and 22% for predicting no change", "least_change_taken_as_resolved": "4%"}, "mean coordination number": {"bar": "missed, with an error in a change of 13% (15% among films), against a bar of 10% and 69% for predicting no change", "least_change_taken_as_resolved": "17%"}}}, "atoms_in_the_cell": {"Hf": 3, "In": 36, "O": 60}, "density_g_per_cm3": 7.087, "youngs_modulus_gpa": 113.69, "mean_coordination": 5.615, "mean_bond_length_angstrom": 2.161, "formation_energy_ev_per_atom": -1.946, "static_dielectric_constant": 15.538, "refractive_index": 2.179, "bulk_modulus_gpa": 121.103, "shear_modulus_gpa": 42.31, "electronic_dielectric_constant": 4.478, "hse06_gap_between_levels_at_gamma_ev": 2.239, "failures": [], "structure_from_the_learned_potential": {"cubic_cell_side_angstrom": 10.979, "positions_angstrom": {"Hf": [[6.979, 10.253, 10.122], [10.698, 3.069, 5.623], [0.092, 2.989, 8.77]], "In": [[3.467, 8.736, 4.476], [8.79, 8.192, 4.257], [9.489, 8.126, 10.835], [4.715, 0.037, 7.431], [1.188, 6.033, 9.43], [9.35, 8.362, 7.522], [8.937, 5.397, 9.25], [10.92, 10.941, 5.583], [4.018, 10.883, 1.615], [8.408, 5.621, 2.278], [3.855, 5.84, 7.161], [5.544, 5.875, 3.804], [4.22, 3.314, 1.534], [6.417, 10.459, 4.792], [2.888, 2.892, 7.404], [2.427, 4.057, 3.942], [2.851, 0.767, 4.463], [1.802, 8.745, 7.127], [0.661, 6.687, 4.511], [5.213, 2.829, 9.646], [2.484, 0.3, 9.946], [5.428, 3.103, 5.912], [7.755, 2.83, 3.554], [6.233, 7.91, 7.083], [6.172, 8.269, 1.635], [5.813, 5.847, 10.525], [7.865, 2.535, 0.05], [3.999, 8.453, 9.581], [1.254, 1.696, 2.005], [8.416, 5.309, 6.005], [0.051, 5.11, 1.197], [8.756, 10.67, 2.391], [10.124, 0.181, 10.357], [3.083, 6.891, 1.687], [0.547, 9.432, 2.028], [7.968, 1.812, 7.538]], "O": [[1.257, 3.734, 2.1], [0.77, 1.387, 9.855], [5.765, 10.175, 0.767], [7.222, 9.193, 3.247], [3.346, 2.356, 3.207], [7.682, 6.306, 4.192], [3.864, 1.539, 6.086], [3.056, 1.565, 0.687], [3.743, 5.145, 2.705], [3.802, 1.482, 8.816], [10.579, 0.552, 1.56], [0.853, 4.675, 5.089], [7.583, 0.848, 3.617], [9.205, 6.103, 0.374], [0.208, 9.4, 10.853], [7.236, 4.355, 9.916], [5.949, 3.754, 3.95], [10.724, 4.433, 10.155], [9.936, 4.12, 7.394], [6.691, 1.248, 9.199], [0.951, 2.18, 7.092], [3.013, 9.941, 8.313], [2.564, 7.186, 8.407], [9.188, 3.892, 4.574], [4.572, 7.387, 0.316], [8.605, 3.54, 1.767], [10.366, 6.141, 2.903], [1.502, 6.425, 0.443], [9.966, 7.115, 5.699], [9.514, 1.414, 6.178], [2.405, 7.272, 5.695], [4.739, 3.889, 7.877], [1.766, 7.927, 3.046], [10.943, 9.639, 7.232], [3.082, 9.671, 0.115], [4.288, 4.422, 10.74], [8.232, 0.418, 0.418], [5.387, 6.405, 5.841], [10.133, 9.865, 4.02], [4.929, 9.334, 6.011], [9.485, 8.691, 1.906], [7.335, 8.278, 10.801], [5.188, 6.837, 8.65], [10.328, 7.068, 9.02], [9.247, 2.092, 9.344], [4.518, 10.585, 3.666], [2.008, 10.093, 5.431], [7.308, 3.604, 6.647], [5.729, 9.551, 8.669], [3.509, 4.245, 5.728], [0.79, 1.732, 4.413], [6.379, 0.945, 6.361], [1.772, 4.264, 8.53], [7.798, 9.007, 6.09], [5.868, 2.339, 0.699], [8.809, 9.779, 9.206], [2.064, 10.788, 2.621], [7.995, 6.614, 7.673], [6.464, 6.088, 1.71], [4.617, 7.711, 3.074]]}}, "structure_relaxed_by_dft": {"cubic_cell_side_angstrom": 10.967, "positions_angstrom": {"Hf": [[6.967, 10.252, 10.092], [10.692, 3.071, 5.603], [0.088, 2.99, 8.764]], "In": [[3.465, 8.716, 4.478], [8.785, 8.178, 4.25], [9.476, 8.11, 10.812], [4.708, 0.04, 7.426], [1.186, 6.037, 9.425], [9.331, 8.352, 7.512], [8.928, 5.379, 9.231], [10.909, 10.928, 5.573], [4.026, 10.869, 1.617], [8.396, 5.626, 2.281], [3.839, 5.826, 7.159], [5.529, 5.871, 3.796], [4.259, 3.314, 1.557], [6.409, 10.44, 4.781], [2.889, 2.881, 7.409], [2.423, 4.058, 3.94], [2.85, 0.763, 4.457], [1.791, 8.745, 7.131], [0.661, 6.687, 4.517], [5.215, 2.831, 9.643], [2.482, 0.3, 9.949], [5.419, 3.097, 5.889], [7.755, 2.825, 3.55], [6.219, 7.896, 7.072], [6.17, 8.256, 1.626], [5.821, 5.854, 10.501], [7.874, 2.537, 0.06], [3.988, 8.442, 9.574], [1.257, 1.695, 2.002], [8.406, 5.309, 5.999], [0.042, 5.103, 1.204], [8.748, 10.653, 2.381], [10.115, 0.175, 10.338], [3.079, 6.892, 1.677], [0.561, 9.411, 2.012], [7.952, 1.81, 7.517]], "O": [[1.233, 3.731, 2.123], [0.768, 1.39, 9.841], [5.759, 10.159, 0.747], [7.215, 9.18, 3.238], [3.352, 2.359, 3.21], [7.663, 6.305, 4.196], [3.851, 1.533, 6.085], [3.063, 1.574, 0.691], [3.732, 5.146, 2.702], [3.802, 1.481, 8.823], [10.568, 0.554, 1.551], [0.852, 4.681, 5.098], [7.587, 0.845, 3.619], [9.184, 6.087, 0.369], [0.22, 9.388, 10.825], [7.227, 4.335, 9.899], [5.939, 3.747, 3.914], [10.724, 4.42, 10.154], [9.915, 4.112, 7.391], [6.67, 1.225, 9.176], [0.947, 2.181, 7.083], [3.001, 9.942, 8.315], [2.556, 7.192, 8.407], [9.185, 3.897, 4.561], [4.567, 7.378, 0.312], [8.62, 3.542, 1.766], [10.352, 6.148, 2.912], [1.481, 6.434, 0.454], [9.954, 7.108, 5.71], [9.502, 1.417, 6.163], [2.395, 7.261, 5.702], [4.745, 3.878, 7.868], [1.768, 7.92, 3.052], [10.919, 9.64, 7.233], [3.071, 9.652, 0.136], [4.302, 4.421, 10.749], [8.223, 0.413, 0.412], [5.358, 6.407, 5.824], [10.131, 9.842, 4.012], [4.915, 9.323, 6.009], [9.474, 8.68, 1.888], [7.318, 8.243, 10.768], [5.176, 6.817, 8.631], [10.315, 7.059, 9.0], [9.23, 2.089, 9.325], [4.523, 10.574, 3.662], [2.002, 10.077, 5.432], [7.297, 3.604, 6.616], [5.712, 9.531, 8.656], [3.505, 4.238, 5.72], [0.786, 1.734, 4.4], [6.371, 0.944, 6.342], [1.774, 4.276, 8.508], [7.786, 9.002, 6.077], [5.886, 2.32, 0.712], [8.793, 9.758, 9.189], [2.064, 10.774, 2.62], [7.973, 6.604, 7.669], [6.45, 6.068, 1.71], [4.613, 7.712, 3.064]]}}, "run_times": ["r²SCAN response to a field in our DFT code, 3 runs (99 atoms): 32 to 41 s each on one H100."]}